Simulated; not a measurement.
{"formula": "RuCuZn6", "space_group": "Cmmm", "property": "orbital make-up of the electronic states", "method": {"name": "r²SCAN, with Löwdin's projections of the states", "program": "our DFT code", "known_error": "In our tests on 61 crystals, our DFT code and VASP agreed within 0.05 eV on a centre and 1 point on a share nine times in ten, but another choice of orbitals often changes a share by 10 to 60% of itself, and typically moves a centre by 0.1 eV, or by 0.3 for an early metal's d and 0.7 for a metal's p."}, "notes": ["Our DFT code projects the states on free atoms' orbitals, made orthogonal by Löwdin's method, and our own script averages over energy, so counts and shares are approximate.", "A shell's centre is the mean energy of the middle 80% of its filled states, over all its element's atoms, and its marks are the means around their 10% and 90% points. Its count includes its share of the bonds, so a formally empty shell has one too.", "In our tests against measurement (in arXiv:1505.05245 and arXiv:2007.11150), r²SCAN put the d states of Zn and Cd 1.6 to 3.2 eV too high.", "Energies are from the Fermi level, and states are counted down to −12 eV, or −17 for Zn 3d. A shell may have gaps between its marks, so its centre is a mean and needn't be a level. Weight in a distant band can pull a mark far out, and the centre too.", "Densities of states are of both spins, and are converged to about 5%, except beside narrow peaks and in dips. Those at the Fermi level are averaged over about 0.1 eV, so beside a steep edge they take in its tail."], "caution": "Some of these results are doubtful; see the notes after them.", "structure": {"cell": {"a": 6.493, "b": 8.201, "c": 4.028}, "sites": [["Ru", "2a", 0, 0, 0], ["Cu", "2b", 0.5, 0, 0], ["Zn", "4e", 0.25, 0.25, 0], ["Zn", "4h", 0.2793, 0, 0.5], ["Zn", "4j", 0, 0.2194, 0.5]], "relaxed_in": "r²SCAN", "starting_structure": "a calculated one from the Alexandria database"}, "values": {"filled_shells": {"Ru 4d": {"electrons_per_atom": 8.1, "centre_eV": -2.17, "lower_mark_eV": -5.1, "upper_mark_eV": -0.7}, "Cu 3d": {"electrons_per_atom": 9.8, "centre_eV": -3.52, "lower_mark_eV": -4.4, "upper_mark_eV": -2.6}, "Zn 3d": {"electrons_per_atom": 10.0, "centre_eV": -7.82, "lower_mark_eV": -8.5, "upper_mark_eV": -7.2}}, "states_at_the_fermi_level_per_eV_per_atom": 0.38, "mean_states_per_eV_per_atom_in_ranges_from_the_fermi_level": {"−1.5 to 0 eV": 0.38, "−0.3 to 0 eV": 0.33, "0 to 0.3 eV": 0.4, "0 to 1.5 eV": 0.26}, "shares_at_the_fermi_level_percent": {"Ru 4d": 39, "Cu 3d": 2, "Zn 3d": 2, "the rest": 56}, "states_at_the_fermi_level_per_eV_per_atom_of_its_element": {"Ru 4d": 1.2, "Cu 3d": 0.073, "Zn 3d": 0.011}}, "ground_state": {"method": "r²SCAN", "program": "our DFT code", "energy_above_hull_meV_per_atom": 67, "magnetic_order": "none"}, "notes_on_the_results": {"notes": ["Within 1.5 eV of the Fermi level the density of states, per eV and atom and averaged over about 0.1 eV, is highest (0.62) at −0.80 eV. Within 1.5 eV of the Fermi level it is lowest (0.17) at +1.15 eV.", "The rest of the states lies in shells that aren't named, such as most elements' outer s, or in no orbital, as between the atoms. At the Fermi level it is so large that the named shells are a poor description. Most metals' empty p shells aren't projected on, so their neighbours' counts and shares take in part of that weight."]}, "run_times": {"this_property": ["Our DFT code, r²SCAN single point with density of states (8 atoms, 441 k-points, 2,704-point k-mesh for the density of states): 17 s on 16 vCPUs (AMD EPYC)."]}}